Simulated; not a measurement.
{"formula": "RbEuSb", "space_group": "P4/nmm", "property": "refractive index and optical absorption", "method": {"name": "r²SCAN+rVV10 by independent particles, moved to HSE06's gap, without excitons, local fields, phonons or spin–orbit coupling", "program": "dft", "known_error": "In our test on PbTe, whose gap spin–orbit coupling nearly closes, this method falsely made it a solar cell of 28% efficiency."}, "notes": ["Spin–orbit coupling, which is left out, may change the gap and this spectrum.", "The onsets share the error of HSE06's gap. In our tests on three rock-salt chalcogenides of divalent europium, HSE06's gap was 1 to 1.5 eV narrower than the measured one, and we have no test on its other compounds.", "The remaining notes are on the crystal's structure and ground state.", "r²SCAN can make the volume of a compound of divalent Eu 5% too small.", "r²SCAN puts europium's filled 4f states too high, so the real gap may be much wider than r²SCAN's.", "The ground state's two gaps alone don't show whether spin–orbit coupling has inverted the bands.", "With spin–orbit coupling a gap in r²SCAN+rVV10 is usually too narrow, unless the bands are inverted, so it needn't be nearer the real one than the gap without.", "r²SCAN+rVV10 can choose the wrong magnetic order, or give one to a crystal that really has none."], "caution": "Some of these results are doubtful; see the notes after them.", "values": {"refractive_index_at_long_wavelengths": 2.46, "electronic_permittivity": 6.03, "refractive_index_at_589_nm": 2.1, "refractive_index_at_589_nm_by_polarisation": {"across c": 1.97, "along c": 2.37}, "birefringence_at_long_wavelengths": 0.152, "birefringence_at_589_nm": 0.392, "abbe_number": null, "onset_of_direct_absorption_at_1_per_μm_eV": 1.62, "onset_above_band_gap_eV": 0.02, "onset_of_direct_absorption_at_10_per_μm_eV": 1.75, "direct_absorption_at_589_nm_per_μm": 13, "efficiency_of_an_ideal_solar_cell_0.5_μm_thick_by_direct_absorption_percent": 29.9}, "structure": {"origin_choice": 2, "cell": {"a": 5.469, "c": 8.594}, "sites": [["Rb", "2c", 0.25, 0.25, 0.3689], ["Eu", "2a", 0.75, 0.25, 0], ["Sb", "2c", 0.25, 0.25, 0.7952]], "relaxed_in": "r²SCAN+rVV10", "starting_structure": "a calculated one from the Alexandria database"}, "ground_state": {"method": "r²SCAN+rVV10", "program": "dft", "energy_above_hull_meV_per_atom": 20, "magnetic_order": "ferromagnetic", "kind_of_order_is_decided_in_this_method": false}, "notes_on_the_results": {"notes": ["Spin–orbit coupling takes much of r²SCAN+rVV10's gap, so this spectrum, which lacks it, may be far from the real one.", "Every transition is moved up by 1.32 eV, which makes the least direct gap 1.60 eV, as in HSE06. That is also its band gap.", "The transition across r²SCAN+rVV10's least direct gap, at M, is weak: its Kane energy 2|p|²/m is 0.04 eV, as a mean over polarisations (0.06 across c and 0.00 along c). Several states lie at each end, and the Kane energy is summed over those at one end. The first transition at that point whose mean Kane energy is 1 eV or more lies 1.31 eV higher.", "The polarisations' onsets lie close together: their spread, from where one reaches 1 per μm to where all do, is 0.03 eV.", "Up to 9 eV, the mean ε₂, smoothed by 0.1 eV, has peaks of 4.3 at 1.9 eV, 10 at 4.8 eV and 2.7 at 8.0 eV.", "Light of 589 nm lies above the direct gap, so the index there is the real part of a complex one, which we haven't tested and which can change fast with the wavelength. The mean index doesn't rise from 656 nm to 486, where it is 2.83 and 2.45, so it has no Abbe number.", "Sunlight (AM1.5G) offers 25.6 mA/cm² above the band gap of 1.60 eV, of which a film 500 nm thick on a mirror, with no reflection at its front, absorbs 25.1. With only the radiative loss of a perfect absorber with that gap, a film's efficiency would be 29.9%. That is as uncertain as the absorption near the edge.", "The shift exceeds the gap that it corrects, so the strength of the absorption near the edge is uncertain. Where that absorption is strong, the index is uncertain too, even at long wavelengths. In a magnet one shift for all transitions is crude, and those within an ion's own shell, which colour many such crystals, are missing. If p, d or f levels of Sb form a band edge, spin–orbit coupling mixes them, which can brighten a weak or forbidden transition, though not one that parity forbids. r²SCAN+rVV10 misplaces the f levels of Eu, so the transitions from or to them are unreliable.", "The remaining notes are on the crystal's structure and ground state.", "The magnetic order is undecided, since the lowest states are too close to rank with confidence.", "The gap depends on the order: in r²SCAN+rVV10 and on the same k-points, another state, with opposed spins and no net moment, has a gap that is 0.11 eV wider."]}, "run_times": {"this_property": ["HSE06 single point with band energies (6 atoms, 32 k-points, bands at 2 k-points, spin-polarised): 34 s on 16 vCPUs (Intel Xeon).", "r²SCAN+rVV10 single point with independent-particle optics (6 atoms, 256 k-points, 115 bands, k·p interpolation between the k-points, spin-polarised): 2.2 min on 4 vCPUs (Intel Xeon).", "r²SCAN+rVV10 single point with independent-particle optics (6 atoms, 256 k-points, 1 k-point for the optics, 34 empty bands, spin-polarised): 2.3 min on 4 vCPUs (Intel Xeon).", "Together these used 27 vCPU-minutes."]}}